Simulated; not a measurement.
{"formula": "Ga2IrO6", "space_group": "Pnnm", "property": "band gap", "method": {"name": "HSE06, without phonons or spin–orbit coupling", "program": "dft", "known_error": "In our one test on a magnet of a 4d or 5d metal HSE06's gap was about 2 eV wider than the measured one, and in 44 magnetic insulators of 3d metals it missed by 0.7 eV on average."}, "notes": ["Whether the gap is direct is judged in the zone of the magnetic cell, which is twice as large as the crystal's primitive cell and folds its bands.", "HSE06 with spin–orbit coupling isn't set up here for magnets.", "Spin–orbit coupling, which is left out, may change this gap.", "An atomic sphere holds only a third to three quarters of a 4d or 5d ion's spin.", "The remaining notes are on the crystal's structure and ground state.", "Without a U, r²SCAN can turn an insulating oxide or halide with moments into a metal.", "The magnetic orders were compared without spin–orbit coupling, which is strong on Ir, and can change which is lowest.", "r²SCAN can give a metal moments that are too large, or that the real one lacks, and can choose the wrong order."], "caution": "Some of these results are doubtful; see the notes after them.", "structure": {"cell": {"a": 4.509, "b": 5.14, "c": 8.326}, "sites": [["Ga", "4e", 0, 0, 0.1891], ["Ir", "2c", 0, 0.5, 0], ["O", "4g", 0.2026, 0.1684, 0], ["O", "8h", 0.231, 0.666, 0.1639]], "relaxed_in": "r²SCAN", "starting_structure": "a calculated one from the Alexandria database"}, "values": {"band_gap_eV": 0.65, "gap_type": "direct", "least_direct_gap_eV": 0.65, "band_gap_with_spin_orbit_eV": null, "sizes_of_the_largest_moments_within_atomic_spheres_μB": {"Ir": 0.35, "O": 0.15}}, "ground_state": {"method": "r²SCAN", "program": "dft", "energy_above_hull_meV_per_atom": 118, "band_gap_eV": 0.0, "band_gap_with_spin_orbit_eV": 0.0, "magnetic_order": "antiferromagnetic"}, "notes_on_the_results": {"notes": ["HSE06 can hold up moments and open a false gap in a compound of a 4d or 5d metal that is really a metal, as many ruthenates and molybdates are.", "The structure was relaxed as a metal's, since r²SCAN leaves it no gap.", "The remaining notes are on the crystal's structure and ground state.", "Spin–orbit coupling takes the ground state's density of states at the Fermi level from 0.37 to 0.27 per eV per atom."]}, "run_times": {"this_property": ["HSE06 single point with band energies, 2 runs (36 atoms, 40 k-points, spin-polarised): 1.9 min (bands at 11 k-points) and 2.1 min (bands at 5 k-points) on 32 vCPUs (AMD EPYC).", "PBEsol+U single point, 6 runs (36 atoms, 8 k-points, spin-polarised): 13 to 21 s each on 4 vCPUs (AMD EPYC), summing to 1.7 min.", "PBEsol+U search for the lowest filling of the orbitals (36 atoms, 8 k-points, spin-polarised, light settings): 9.1 min on 4 vCPUs (AMD EPYC).", "HSE06 single point with band energies (36 atoms, 40 k-points, bands at 11 k-points, spin-polarised): 12 min on 32 vCPUs (AMD EPYC).", "Together these used 9.4 vCPU-hours."]}}